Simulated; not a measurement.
{"material": "amorphous SiO₂/largely crystalline HfO₂ with an oxide layer of 75% V and 25% Dy", "family": "dipole layers between amorphous silica and largely crystalline hafnia", "design": {"dopant": "V", "codopant": "Dy", "share": 25}, "added_cations_1e14_per_cm2": {"Dy": 1.81, "V": 5.44}, "method": "Learned potentials made this structure. NEP89 quenched the two films, and PET-MAD relaxed them, and then, with every mass set to 25 u, melted the middle of the stack at 5000 K, held it at 3200 K for 4.5 ps, cooled it to 1400 K in 9 ps and then to 100 K, and relaxed it. r²SCAN in our DFT code at 500 eV (PAW, Γ point, dipole correction) then relaxed it for up to 12 steps, towards 0.12 eV/Å. Atoms tagged 0 stayed where the potentials put them, and those tagged 2 moved as one body. The undoped stacks' and crystalline oxides' values were calculated beforehand in our DFT code, with the same PAW files. A threshold shift is the vacuum step of a blank, which is the same stack with a layer of HfO₂, less this stack's. The learned potential is poor for open 4f shells, so it melted Y in place of Dy, and only the DFT relaxation tells the two apart. There Dy is trivalent, with its 4f electrons held in the core, so their levels are left out of the gap.", "check_against_measurements": "This method missed its check: for six elements, differences between mean shifts were 0.32 V off, where 0.25 was allowed and predicting no change gives 0.44. That supports a large change's direction, and not its size. The other quantities are unchecked. Measured with Dy alone, in other stacks: about −0.25 V from a 1 nm cap, of which an unknown share reached the interface (Van Elshocht et al., Journal of Vacuum Science and Technology B 27, 209, 2009). No measured shift was compared for V.", "limits": "There is no silicon channel, gate metal or fixed charge, and the layer was put at the interface by hand. The potentials have no explicit long-range electrostatics. PET-MAD's energies favour large dipoles more than r²SCAN's do, so it probably exaggerates differences between layers. The slab's free faces can set its gap. The melt's height is fixed by an assumed volume for each oxide, which the added thickness mostly repeats.", "note": "This is one small glass. Its step scatters from glass to glass by 0.6 to 1.2 V, depending on the layer, so only the mean of many is a prediction. A state's shares are as our DFT code divides it among the atoms, and another division would give other shares.", "caution": "Some of these results are doubtful; see the notes after them.", "zero_of_the_shifts": "The blank only adds HfO₂ to HfO₂, which should shift nothing, yet its vacuum step lies 0.26 ± 0.05 V from that of the stack with no layer, for an unknown cause. So the zero of these shifts is unsure by about that much, and those from the blank were mostly more negative than the measured ones. This layer's mean shift is negative from the blank and positive from the stack with no layer, so the calculation doesn't show which way it moves a threshold.", "threshold_shift_of_all_cells_V": {"mean": -0.246, "standard_error": 0.07, "cells": 124, "mean_from_the_stack_with_no_layer": 0.017}, "r2SCAN": {"vacuum_step_hafnia_less_silica_eV": -2.316, "slab_gap_eV": 1.814, "highest_filled_state_shares": {"Si": 0.03, "O": 0.96, "Hf": 0.0, "V": 0.0, "Dy": 0.01}, "lowest_empty_state_shares": {"Si": 0.0, "O": 0.25, "Hf": 0.01, "V": 0.74, "Dy": 0.0}, "threshold_shift_V": 0.7, "largest_force_left_eV_per_angstrom": 0.107, "dopants": {"Dy": {"effective_coordination_number": 4.9, "oxygen_bond_angstrom": 2.23, "share_of_its_oxygens_on_Si": 0.27, "share_of_its_oxygens_on_Hf": 0.27}, "V": {"effective_coordination_number": 3.35, "oxygen_bond_angstrom": 1.703, "share_of_its_oxygens_on_Si": 0.0, "share_of_its_oxygens_on_Hf": 0.39}}, "Si_O_Si_bridges": 47, "oxygens_on_one_Si": 2, "O_O_bonds": 0}, "structure_from_the_learned_potentials": {"cell_angstrom": [10.5, 10.5, 30.0], "elements": "Si O Si O O O O O O Si O O O O Si Si O Si O Si O O O O Si O Si Si O O Si O O Si Si Si O O O Si O Si O O O Si Si Si Si O O O O O O O O O O O Si Si O O Si O O Si O O O O Hf O O O O O O O O O O O Hf Hf Hf O Hf O O O O O Hf Hf O O Hf O Hf O O O Hf O O O O Hf Hf O O Hf O O O O Hf Hf O O Hf Hf O O Hf O O Hf O O O Hf Hf O O O Hf O Hf O Hf O V O O O V O O O O O V O O V V O O O O O V O O Dy Dy O", "tags": "11101010110010101110000110000110000010011010110111100110111000100001110011112122211211121222111221212222121122212221211121121112211112211221222211111111111111111111111111", "positions_angstrom": [[5.417, 8.316, 11.957], [10.174, 1.124, 10.365], [2.543, 8.849, 11.571], [9.895, 1.526, 6.291], [6.069, 2.926, 12.431], [2.95, 8.216, 5.568], [3.867, 8.565, 12.47], [3.954, 6.67, 8.993], [8.664, 2.397, 12.3], [9.749, 1.248, 11.963], [7.539, 0.433, 5.522], [5.524, 9.154, 5.493], [1.504, 7.609, 11.812], [8.316, 4.594, 7.934], [7.92, 9.4, 11.603], [4.426, 3.384, 8.816], [3.49, 1.946, 12.63], [7.229, 4.551, 9.121], [1.953, 2.171, 10.607], [0.412, 2.685, 6.834], [1.203, 8.597, 7.48], [1.874, 0.763, 8.458], [1.94, 2.366, 6.417], [7.452, 5.959, 9.928], [8.299, 6.206, 11.311], [10.326, 4.081, 6.269], [7.068, 9.426, 5.964], [8.041, 10.284, 8.563], [0.317, 2.795, 8.462], [5.774, 6.927, 12.641], [2.066, 1.42, 12.053], [9.375, 7.399, 7.514], [2.1, 6.208, 7.063], [9.219, 7.242, 5.896], [4.06, 9.236, 6.223], [2.875, 1.327, 7.268], [0.614, 1.675, 12.781], [3.12, 4.274, 8.488], [8.546, 5.795, 5.571], [7.509, 3.429, 11.851], [6.465, 9.515, 12.318], [1.636, 7.568, 6.29], [8.247, 7.799, 11.652], [5.764, 4.244, 8.463], [7.514, 3.396, 10.222], [4.497, 3.098, 11.971], [8.265, 1.59, 6.399], [4.191, 8.24, 9.235], [0.612, 6.876, 10.649], [4.533, 2.948, 10.359], [7.73, 10.004, 10.097], [0.289, 7.352, 5.364], [3.415, 0.221, 6.224], [9.916, 5.95, 11.188], [2.901, 8.876, 9.989], [9.588, 9.929, 8.228], [7.832, 4.98, 12.315], [5.396, 8.355, 10.301], [9.076, 10.297, 12.305], [7.849, 1.303, 7.978], [10.303, 8.498, 8.277], [2.657, 5.803, 8.537], [1.508, 5.979, 9.655], [7.112, 9.356, 7.596], [8.732, 4.411, 6.39], [4.313, 8.902, 7.774], [8.168, 8.371, 5.362], [0.922, 1.675, 9.461], [2.016, 10.303, 11.956], [10.469, 8.108, 9.815], [4.19, 2.051, 7.914], [7.878, 3.098, 5.898], [4.402, 9.956, 19.267], [6.967, 7.254, 16.662], [0.754, 8.47, 20.718], [6.11, 8.751, 18.941], [0.754, 4.287, 24.637], [10.228, 4.898, 14.92], [4.256, 4.287, 24.637], [0.755, 9.536, 24.637], [9.507, 1.878, 22.628], [4.209, 0.746, 20.938], [9.482, 8.784, 18.96], [7.755, 9.535, 24.637], [7.783, 10.006, 19.333], [4.256, 4.826, 19.334], [6.052, 7.396, 20.552], [4.257, 9.536, 24.637], [2.512, 7.411, 20.514], [6.006, 9.853, 22.817], [6.004, 1.88, 22.628], [9.507, 9.852, 22.817], [6.006, 5.981, 19.189], [0.846, 3.263, 20.653], [0.746, 4.758, 19.202], [2.505, 8.385, 24.208], [4.252, 7.095, 24.575], [9.511, 3.617, 18.988], [9.506, 3.136, 24.21], [5.699, 4.367, 15.055], [4.256, 5.72, 23.107], [7.758, 4.286, 24.638], [7.758, 7.094, 24.578], [4.257, 1.846, 24.584], [9.455, 7.342, 20.479], [2.505, 4.605, 22.819], [4.26, 8.513, 20.675], [9.498, 0.792, 19.046], [9.506, 4.6, 22.815], [6.006, 3.135, 24.211], [9.506, 8.385, 24.208], [4.408, 9.407, 17.233], [0.756, 7.094, 24.581], [4.257, 0.474, 23.112], [2.5, 7.131, 22.624], [4.236, 6.028, 21.011], [0.756, 1.845, 24.583], [4.21, 3.305, 20.734], [7.686, 4.682, 19.278], [0.628, 9.93, 19.299], [2.508, 1.883, 22.629], [6.031, 0.744, 19.056], [9.52, 2.19, 20.488], [2.506, 3.137, 24.212], [0.88, 0.739, 20.88], [2.476, 8.924, 18.837], [2.546, 2.144, 20.47], [6.007, 4.603, 22.819], [6.007, 7.129, 22.625], [5.976, 2.137, 20.499], [7.811, 5.975, 20.971], [7.712, 3.246, 20.718], [7.76, 0.764, 20.978], [7.757, 0.47, 23.11], [0.755, 5.722, 23.108], [7.779, 8.534, 20.798], [7.406, 4.551, 17.118], [7.756, 1.844, 24.579], [0.757, 0.473, 23.111], [2.793, 0.987, 18.705], [7.758, 5.72, 23.108], [9.509, 7.128, 22.626], [6.006, 8.386, 24.207], [2.507, 9.857, 22.82], [2.929, 2.124, 17.098], [0.745, 9.889, 17.222], [4.53, 2.542, 16.81], [5.99, 9.093, 15.178], [5.715, 4.094, 16.676], [2.398, 5.608, 14.926], [2.532, 6.001, 19.116], [4.58, 5.176, 17.207], [9.599, 8.062, 15.841], [9.573, 0.11, 15.195], [6.311, 8.79, 16.697], [3.935, 4.51, 12.451], [2.536, 3.469, 18.698], [2.619, 9.484, 16.847], [9.555, 9.634, 16.423], [5.916, 3.496, 18.884], [2.767, 0.679, 16.156], [7.795, 9.838, 17.149], [2.486, 8.432, 15.698], [0.637, 5.958, 20.873], [1.204, 4.736, 15.669], [1.849, 3.084, 16.143], [0.692, 5.404, 17.192], [4.426, 5.875, 13.878], [9.007, 6.082, 16.497], [9.281, 6.104, 18.822]]}, "structure_after_r2SCAN": {"cell_angstrom": [10.5, 10.5, 30.0], "elements": "Si O Si O O O O O O Si O O O O Si Si O Si O Si O O O O Si O Si Si O O Si O O Si Si Si O O O Si O Si O O O Si Si Si Si O O O O O O O O O O O Si Si O O Si O O Si O O O O Hf O O O O O O O O O O O Hf Hf Hf O Hf O O O O O Hf Hf O O Hf O Hf O O O Hf O O O O Hf Hf O O Hf O O O O Hf Hf O O Hf Hf O O Hf O O Hf O O O Hf Hf O O O Hf O Hf O Hf O V O O O V O O O O O V O O V V O O O O O V O O Dy Dy O", "tags": "11101010110010101110000110000110000010011010110111100110111000100001110011112122211211121222111221212222121122212221211121121112211112211221222211111111111111111111111111", "positions_angstrom": [[5.466, 8.327, 11.876], [10.176, 1.117, 10.368], [2.544, 8.854, 11.561], [9.895, 1.526, 6.291], [6.027, 3.026, 12.453], [2.95, 8.216, 5.568], [3.888, 8.482, 12.433], [3.954, 6.67, 8.993], [8.626, 2.384, 12.272], [9.74, 1.26, 11.958], [7.539, 0.433, 5.522], [5.524, 9.154, 5.493], [1.526, 7.596, 11.811], [8.316, 4.594, 7.934], [7.952, 9.405, 11.601], [4.426, 3.384, 8.816], [3.481, 1.976, 12.631], [7.228, 4.557, 9.113], [1.954, 2.16, 10.602], [0.412, 2.685, 6.834], [1.203, 8.597, 7.48], [1.874, 0.763, 8.458], [1.94, 2.366, 6.417], [7.452, 5.97, 9.923], [8.304, 6.206, 11.303], [10.326, 4.081, 6.269], [7.068, 9.426, 5.964], [8.041, 10.284, 8.563], [0.317, 2.795, 8.462], [5.801, 6.916, 12.522], [2.069, 1.431, 12.052], [9.375, 7.399, 7.514], [2.1, 6.208, 7.063], [9.219, 7.242, 5.896], [4.06, 9.236, 6.223], [2.875, 1.327, 7.268], [0.612, 1.67, 12.768], [3.12, 4.274, 8.488], [8.546, 5.795, 5.571], [7.483, 3.446, 11.846], [6.488, 9.51, 12.318], [1.636, 7.568, 6.29], [8.268, 7.803, 11.659], [5.764, 4.244, 8.463], [7.488, 3.406, 10.221], [4.46, 3.144, 11.968], [8.265, 1.59, 6.399], [4.182, 8.242, 9.216], [0.615, 6.878, 10.641], [4.529, 2.958, 10.362], [7.745, 10.008, 10.106], [0.289, 7.352, 5.364], [3.415, 0.221, 6.224], [9.925, 5.953, 11.187], [2.905, 8.882, 9.991], [9.588, 9.929, 8.228], [7.855, 4.981, 12.3], [5.413, 8.406, 10.246], [9.096, 10.296, 12.329], [7.849, 1.303, 7.978], [10.303, 8.498, 8.277], [2.657, 5.803, 8.537], [1.517, 5.977, 9.664], [7.112, 9.356, 7.596], [8.732, 4.411, 6.39], [4.313, 8.902, 7.774], [8.168, 8.371, 5.362], [0.919, 1.672, 9.455], [2.07, 10.304, 11.994], [10.484, 8.119, 9.82], [4.19, 2.051, 7.914], [7.878, 3.098, 5.898], [4.153, 11.136, 19.106], [6.677, 8.536, 16.361], [0.515, 9.689, 20.582], [5.86, 9.95, 18.801], [0.5, 5.509, 24.474], [9.854, 6.032, 14.79], [4.001, 5.509, 24.474], [0.501, 10.758, 24.475], [9.253, 3.1, 22.465], [3.95, 1.952, 20.765], [9.25, 9.996, 18.826], [7.501, 10.757, 24.474], [7.539, 11.199, 19.188], [3.986, 6.03, 19.153], [5.798, 8.596, 20.392], [4.002, 10.757, 24.474], [2.258, 8.615, 20.346], [5.752, 11.075, 22.655], [5.75, 3.102, 22.465], [9.252, 11.074, 22.654], [5.741, 7.164, 19.04], [0.58, 4.485, 20.514], [0.495, 5.957, 19.033], [2.25, 9.607, 24.045], [3.998, 8.317, 24.412], [9.261, 4.825, 18.833], [9.252, 4.358, 24.047], [5.453, 5.159, 14.995], [4.002, 6.942, 22.944], [7.504, 5.508, 24.475], [7.504, 8.316, 24.415], [4.003, 3.068, 24.422], [9.211, 8.554, 20.315], [2.251, 5.827, 22.656], [4.006, 9.719, 20.528], [9.262, 2.0, 18.901], [9.252, 5.822, 22.652], [5.752, 4.357, 24.048], [9.252, 9.607, 24.046], [4.148, 10.572, 17.064], [0.501, 8.316, 24.419], [4.003, 1.695, 22.949], [2.246, 8.353, 22.461], [3.974, 7.233, 20.841], [0.502, 3.067, 24.42], [3.968, 4.511, 20.546], [7.443, 5.905, 19.109], [0.4, 11.143, 19.165], [2.253, 3.105, 22.466], [5.773, 1.937, 18.891], [9.259, 3.406, 20.328], [2.252, 4.359, 24.049], [0.622, 1.959, 20.745], [2.229, 10.089, 18.684], [2.275, 3.355, 20.324], [5.753, 5.825, 22.656], [5.752, 8.35, 22.463], [5.72, 3.329, 20.327], [7.563, 7.189, 20.807], [7.439, 4.459, 20.54], [7.503, 1.983, 20.816], [7.503, 1.692, 22.947], [0.501, 6.944, 22.945], [7.53, 9.738, 20.652], [7.153, 5.814, 16.983], [7.502, 3.066, 24.417], [0.503, 1.695, 22.948], [2.435, 2.144, 18.586], [7.504, 6.942, 22.945], [9.255, 8.35, 22.463], [5.752, 9.608, 24.045], [2.253, 11.079, 22.657], [2.552, 3.268, 17.004], [0.487, 11.059, 17.084], [4.124, 3.715, 16.77], [5.846, 10.585, 15.006], [5.485, 5.198, 16.635], [2.1, 6.48, 14.702], [2.279, 7.198, 18.944], [4.338, 6.326, 17.029], [9.35, 9.283, 15.693], [9.309, 1.315, 15.044], [6.045, 10.08, 16.481], [3.802, 4.54, 12.392], [2.237, 4.652, 18.557], [2.341, 10.649, 16.678], [9.296, 10.847, 16.281], [5.668, 4.664, 18.665], [2.482, 1.821, 16.018], [7.567, 11.056, 17.041], [2.178, 9.605, 15.53], [0.383, 7.174, 20.697], [0.834, 5.805, 15.521], [1.355, 4.153, 16.099], [0.426, 6.6, 17.014], [4.078, 6.197, 13.534], [8.714, 7.312, 16.319], [9.002, 7.329, 18.643]]}, "notes_on_the_results": {"known_limit": "Where our DFT code holds a lanthanide's 4f shell in the core, it uses pslibrary's PAW files with an added f projector. That projector was set by agreement with VASP, so a repeat in VASP isn't wholly independent. "}, "run_times": ["melt and quench of 2 cells with the learned potential PET-MAD, 64 runs (170 atoms): 2,067 to 5,485 s each on 4 vCPUs (AMD EPYC, Intel Xeon).", "r²SCAN relaxation in our DFT code, 127 runs (170 atoms): 118 to 1,572 s each on 16 vCPUs (AMD EPYC, Intel Xeon).", "HSE06 single point in our DFT code, 4 runs (170 atoms): 917 to 1,765 s each on 16 vCPUs (AMD EPYC, Intel Xeon)."]}